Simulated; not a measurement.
{"material": "Fm-3m MgO(100) on P4₂/mnm RuO₂(100)", "what": "A dielectric film's permittivity, and the inverse capacitance of its ideal interface, calculated in r²SCAN+rVV10", "check_against_measurements": "The interface capacitance from this method failed its check against measurements, so it is only an ideal, abrupt interface's and shouldn't be taken for a real device's. On six measured capacitors it did worse than guessing, being about 60 m²/F too low for two of amorphous Al₂O₃, for which sapphire stood in, and from 7 too low to 9 too high for the others. The permittivities were far better than guessing, but also missed the bars that were set beforehand: the static one through a few crystals with soft modes, and the electronic one narrowly.", "cell": {"method": "Both lattices are from r²SCAN+rVV10 in VASP, and the electrode is strained to fit the film. This is the pair's smallest fit, whose faces needn't be those that would grow. The learned potential PET-MAD, with D3's dispersion, relaxed 32 placings and chose the endings and how the two lie. r²SCAN+rVV10 in our DFT code then relaxed the stack to 0.01 eV/Å, within any symmetry that it nearly had, and with the electrode's last 3 Å held where that potential left it. The DFT runs have no spin. It wasn't searched for unstable modes, and nothing tests whether the two would react.", "film": {"bulk_lattice_lengths_A": [4.185, 4.185, 4.185], "atoms": 66, "thickness_between_outer_atoms_A": 21.5, "plane_at_the_interface_before_relaxing": "3 Mg and 3 O"}, "electrode": {"bulk_lattice_lengths_A": [4.469, 4.469, 3.11], "atoms": 36, "thickness_between_outer_atoms_A": 13.4, "plane_at_the_interface_before_relaxing": "2 O", "strain_in_the_plane": "−0.7% and −4.9%"}, "shortest_distance_across": "2.00 Å, from the electrode's O to the film's Mg"}, "definitions": "The permittivity is along the film's normal. For a film of thickness t, 1/C per area is t/(ε ε₀) plus this one interface's inverse capacitance, and a capacitor's other interface adds its own. t counts from where the film would begin if all its atoms had the density of its middle, and each Å by which that plane is moved into the film adds 11.29/ε m²/F. A negative value only means that the film acts thinner than t. The added oxide thickness is the same quantity in Å of SiO₂. The electrode's imperfect screening is included. A small part of that, the Fermi level's rise within its bands, was worked out from its levels outside the program. Here t counts from 0.86 Å above the electrode's highest atom. Our DFT code's own output counts t from the input's dielectric_boundary, midway between the two sides, and lacks that small part, so it prints another value.", "with_relaxed_ions": {"method": "r²SCAN+rVV10, on 9×3 k-points with 0.15 eV of Gaussian smearing. A charged sheet over the film draws in 3×10¹² electrons per cm², and the values come from a straight line through the potential's change in the film. The ions relax in its field, at 0 K, with the film free along its normal and in shear but clamped in its plane. Constant forces cancel those that the first relaxation left.", "program": "Our DFT code (PAW, 500 eV)", "known_error": "The permittivity was a median of 4% from measurements at room temperature, on 39 crystals, but four of the five measured above 30 came out 18 to 110% too high. The inverse capacitance failed its check, and in trials on about 40 stacks a thicker film, a tighter relaxation or an electrode's finer k-mesh moved it by up to 0.8 m²/F, but for one that then fell into another structure.", "errors_from_the_lines_bend_and_any_leak_alone": {"permittivity": 0.09, "inverse_capacitance_m2_per_F": 0.1}, "static_permittivity": 9.81, "inverse_interface_capacitance_m2_per_F": -0.6, "added_oxide_thickness_A": -0.2}, "with_frozen_ions": {"method": "r²SCAN+rVV10, on 9×3 k-points with 0.15 eV of Gaussian smearing. A charged sheet over the film draws in 3×10¹² electrons per cm², and the values come from a straight line through the potential's change in the film. The ions are frozen.", "program": "Our DFT code (PAW, 500 eV)", "known_error": "The permittivity was 5% too high on average, against 36 measured crystals. This inverse capacitance wasn't compared with measurements. A k-mesh twice as fine moved it by up to 0.3 m²/F on ten electrodes. VASP repeated it within 0.5 on five of the six stacks that had a value in both codes.", "errors_from_the_lines_bend_and_any_leak_alone": {"permittivity": 0.003, "inverse_capacitance_m2_per_F": 0.05}, "electronic_permittivity": 3.02, "inverse_interface_capacitance_m2_per_F": 1.1, "added_oxide_thickness_A": 0.4}, "bulk_crystal": {"method": "The dielectric response of the film's bulk crystal in r²SCAN+rVV10, along the film's normal, at 0 K and in a fixed cell", "program": "our DFT code", "known_error": "Against measurements, the electronic value was 5% too high on average (41 crystals). The static one was a median of 5% off (43), but up to 60% too high where a mode is soft, and over three times too high in rutile.", "pressure_at_this_lattice_GPa": 1.3, "static_permittivity": 9.38, "electronic_permittivity": 3.01}, "structure": {"about": "As relaxed above. The first 66 atoms are the film's.", "cell_in_the_plane_A": [[2.959, 0.0], [0.0, 8.877]], "symbols": "Mg O Mg O Mg O Mg O Mg O Mg O Mg O Mg O Mg O Mg O Mg O Mg O Mg O Mg O Mg O Mg O Mg O Mg O Mg O Mg O Mg O Mg O Mg O Mg O Mg O Mg O Mg O Mg O Mg O Mg O Mg O Mg O Mg O O Ru O O Ru O O Ru O O Ru O O Ru O O Ru O O Ru O O Ru O O Ru O O Ru O O Ru O O Ru O", "positions_A": "2.96 9.02 42.33; 1.48 1.62 42.37; 1.48 1.62 40.25; 2.96 9.02 40.25; 2.96 9.02 38.15; 1.48 1.62 38.15; 1.48 1.62 36.05; 0.00 0.15 36.05; 2.96 3.10 33.95; 1.48 1.62 33.95; 1.48 1.62 31.85; 0.00 3.10 31.85; 0.00 0.15 29.75; 1.48 1.62 29.75; 1.48 1.62 27.65; 2.96 0.14 27.65; 0.00 0.14 25.54; 1.48 1.60 25.54; 1.48 1.62 23.42; 0.00 8.97 23.37; 0.00 9.13 21.21; 1.48 1.64 21.38; 2.96 3.10 42.33; 1.48 4.58 42.37; 1.48 4.58 40.25; 2.96 3.10 40.25; 2.96 3.10 38.15; 1.48 4.58 38.15; 1.48 4.58 36.05; 0.00 3.10 36.05; 2.96 6.06 33.95; 1.48 4.58 33.95; 1.48 4.58 31.85; 0.00 6.06 31.85; 0.00 3.10 29.75; 1.48 4.58 29.75; 1.48 4.58 27.65; 2.96 3.10 27.64; 0.00 3.10 25.54; 1.48 4.60 25.55; 1.48 4.59 23.47; 0.00 3.09 23.50; 0.00 3.13 21.39; 1.48 4.61 21.48; 2.96 6.06 42.33; 1.48 7.54 42.37; 1.48 7.54 40.25; 2.96 6.06 40.25; 2.96 6.06 38.15; 1.48 7.54 38.15; 1.48 7.54 36.05; 0.00 6.06 36.05; 2.96 9.02 33.95; 1.48 7.54 33.95; 1.48 7.54 31.85; 0.00 9.02 31.85; 0.00 6.06 29.75; 1.48 7.54 29.75; 1.48 7.54 27.65; 2.96 6.07 27.65; 0.00 6.07 25.55; 1.48 7.55 25.55; 1.48 7.54 23.46; 0.00 6.12 23.43; 0.00 5.95 21.27; 1.48 7.42 20.91; 1.48 5.92 6.00; 0.00 5.37 7.02; 1.48 4.39 7.90; 0.00 6.64 8.40; 1.48 7.55 9.35; 0.00 4.00 10.20; 1.48 6.23 10.75; 2.96 5.28 11.63; 1.48 4.39 12.55; 0.00 6.55 13.07; 1.48 7.48 13.90; 0.00 4.12 14.97; 1.48 6.35 15.49; 0.00 5.48 16.43; 1.48 4.52 17.26; 0.00 6.70 18.03; 1.48 7.82 18.77; 0.00 3.54 19.44; 1.48 1.48 6.00; 0.00 0.94 7.02; 1.48 8.83 7.90; 0.00 2.20 8.40; 1.48 3.08 9.32; 0.00 8.48 10.24; 1.48 1.83 10.78; 2.96 0.93 11.70; 1.48 -0.05 12.52; 0.00 2.24 13.12; 1.48 3.18 14.05; 0.00 8.41 14.74; 1.48 1.74 15.32; 0.00 0.76 16.17; 1.48 8.71 17.05; 0.00 2.15 17.47; 1.48 3.04 18.37; 0.00 9.00 19.21"}, "run_times": ["structure search with the learned potential PET-MAD and D3 (102 atoms): 128 s on 16 vCPUs (AMD EPYC).", "r²SCAN+rVV10 relaxation of the stack in our DFT code (102 atoms): 532 s on 16 vCPUs (AMD EPYC).", "r²SCAN+rVV10 gating of the stack with frozen ions in our DFT code (102 atoms): 378 s on 16 vCPUs (AMD EPYC).", "r²SCAN+rVV10 gating of the stack with relaxed ions in our DFT code (102 atoms): 753 s on 32 vCPUs (AMD EPYC).", "r²SCAN+rVV10 dielectric response of the bulk crystal in our DFT code (2 atoms): 12 s on 16 vCPUs (AMD EPYC)."]}